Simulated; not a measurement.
{"formula": "TiP2O7", "space_group": "P2_1/c", "property": "band gap", "method": {"name": "HSE06, without phonons or spin–orbit coupling, but for the values that name the coupling", "program": "dft"}, "structure": {"cell": {"a": 8.732, "b": 5.174, "c": 13.215, "beta": 116.49}, "sites": [["Ti", "4e", 0.2282, 0.248, 0.465], ["P", "4e", 0.1851, 0.7367, 0.6155], ["P", "4e", 0.3394, 0.7401, 0.8618], ["O", "4e", 0.017, 0.7337, 0.1223], ["O", "4e", 0.2054, 0.032, 0.0779], ["O", "4e", 0.2162, 0.5558, 0.0467], ["O", "4e", 0.2367, 0.5437, 0.3799], ["O", "4e", 0.261, 0.0232, 0.3589], ["O", "4e", 0.3337, 0.7206, 0.2406], ["O", "4e", 0.4739, 0.2431, 0.0556]], "relaxed_in": "r²SCAN", "starting_structure": "a calculated one from the Materials Project"}, "values": {"band_gap_eV": 4.43, "gap_type": "direct", "valence_top_at": "Γ", "conduction_bottom_at": "Γ", "least_direct_gap_eV": 4.43, "band_gap_with_spin_orbit_eV": 4.43}, "ground_state": {"method": "r²SCAN", "program": "dft", "energy_above_hull_meV_per_atom": 0, "band_gap_eV": 3.13, "magnetic_order": "none"}, "notes_on_the_results": {"notes": ["Spin–orbit coupling doesn't change the gap in r²SCAN on this structure, and so is taken not to change HSE06's."], "on_the_method": {"known_error": "In our tests on 35 oxides of early transition metals to which it gave over 4 eV, HSE06's gap was always wider than the measured one, mostly an edge of absorption, by 1.0 eV on average."}}, "run_times": {"this_property": ["HSE06 single point with band energies (40 atoms, 12 k-points, bands at 7 k-points): 34 s on 16 vCPUs (AMD EPYC).", "r²SCAN+SOC single point with band energies (40 atoms, 18 k-points, with a search for the band edges over many further k-points): 29 s on 16 vCPUs (AMD EPYC).", "Together these used 17 vCPU-minutes.", "Of these, the runs added for a study of the band edges with spin–orbit coupling (methods run: r²SCAN+SOC) used 7.7 vCPU-minutes.", "A calculation may also rest on runs that weren't added for it."]}}